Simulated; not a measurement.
{"formula": "CsI", "space_group": "Pm-3m", "property": "sound speeds, the Debye temperature, and rough estimates of the thermal conductivity", "method": {"name": "Christoffel's equation for sound, starting from the crystal as relaxed in r²SCAN+D3", "program": "dft", "run_in": "r²SCAN+D3", "by_quantity": ["Debye temperature, longitudinal speed of sound, transverse speed of sound: r²SCAN+D3, from the elastic constants"], "in_general": "The elastic constants, from strained cells in the ground state's own method, give the speeds and the Debye temperature. Cahill's model gives the conductivity of a glass, and Slack's formula a rough one for the crystal, with no scattering calculated and the anharmonicity guessed from Poisson's ratio. In our test on 51 measured crystals, with r²SCAN's elastic constants, Slack's was typically off by a factor of 2.6, either way. The ground state's own program gives the stresses. Our own scripts fit the elastic constants to them, and apply the published formulas."}, "values": {"longitudinal_sound_speed_of_a_polycrystal_in_km/s": 2.33, "shear_sound_speed_of_a_polycrystal_in_km/s": 1.36, "Debye_mean_of_the_sound_speeds_in_km/s": 1.51, "highest_sound_speed_in_any_direction_in_km/s": 2.38, "lowest_sound_speed_in_any_direction_in_km/s": 1.32, "acoustic_impedance_of_a_polycrystal_in_MRayl": 10.6, "Debye_temperature_from_the_elastic_constants_in_K": 124, "least_lattice_thermal_conductivity_at_300_K_by_Cahill's_model_in_W/(m_K)": 0.21, "lattice_thermal_conductivity_at_300_K_by_Slack's_formula_in_W/(m_K)": 2.9}, "structure": {"cell": {"a": 4.564}, "sites": [["Cs", "1a", 0, 0, 0], ["I", "1b", 0.5, 0.5, 0.5]], "relaxed_in": "r²SCAN+D3", "starting_structure": "a measured one from the Crystallography Open Database"}, "notes_on_the_results": {"notes": ["Sound, from the elastic constants by the DFT code's r²SCAN+D3: in a polycrystal 2.33 km/s lengthwise and 1.36 in shear, from a bulk modulus of 13.4 GPa, a shear modulus of 8.4 GPa and a density of 4.54 g/cm³. Its acoustic impedance is 10.6 MRayl.", "The three waves' speeds in km/s are 2.38, 1.32 and 1.32 along a. Over all directions they range from 1.32 to 2.38.", "Debye temperature: 124 K, from a mean speed of 1.51 km/s, which is over the single crystal's directions and weights the slowest waves most.", "Cahill's model gives 0.21 W/(m K) at 300 K for the conductivity that its lattice would have as a glass, which is roughly the least that it could have.", "Slack's formula gives 2.9 W/(m K) at 300 K, for 2 atoms in the primitive cell and a Grüneisen parameter of 1.45, which is only guessed from Poisson's ratio, 0.24. No scattering of phonons was calculated."]}, "run_times": {"this_calculation": ["r²SCAN+D3 relaxation in a fixed cell for the elastic constants, 2 runs (2 atoms, 256 k-points, 1 step): 4 s each on 4 vCPUs (Intel Xeon)."]}}